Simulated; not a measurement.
{"formula": "SrNiGa6", "space_group": "P4/mmm", "property": "plasma frequency and Fermi velocity", "method": {"name": "r²SCAN", "program": "The DFT code and BoltzTraP2 26.3.1", "known_error": "In our tests on 28 metals, its plasma frequencies missed the measured ones by 13% in the median and were mostly too high, most of all in the magnets Fe and FeSn, at 1.7 and 2.6 times the measured."}, "notes": ["BoltzTraP2 interpolated the bands from 140 irreducible k-points. The sums over the Fermi surface are at 300 K, without spin–orbit coupling. The plasma frequency is Drude's, unscreened. All electrons are taken to have one mean free path λ, which isn't calculated. Correlations that make electrons heavier are left out."], "values": {"plasma_frequency_eV": 5.52, "rms_fermi_velocity_1e5_m_per_s": 9.37, "resistivity_times_mean_free_path_1e-16_ohm_m2": 15.8, "lowest_plasma_frequency_eV": 3.88, "highest_plasma_frequency_eV": 6.18, "resistivity_times_mean_free_path_along_best_axis_1e-16_ohm_m2": 12.8, "resistivity_times_mean_free_path_along_worst_axis_1e-16_ohm_m2": 30.0}, "structure": {"cell": {"a": 4.271, "c": 8.014}, "sites": [["Sr", "1a", 0, 0, 0], ["Ni", "1b", 0, 0, 0.5], ["Ga", "2h", 0.5, 0.5, 0.1546], ["Ga", "4i", 0, 0.5, 0.3392]], "relaxed_in": "r²SCAN", "starting_structure": "a calculated one from the Open Quantum Materials Database"}, "ground_state": {"method": "r²SCAN", "program": "dft", "energy_above_hull_meV_per_atom": 21, "magnetic_order": "none"}, "notes_on_the_results": {"notes": ["The plasma frequency is 6.18 eV in the ab plane and 3.88 along c, with a root mean square of 5.52. On their own k-mesh, these sums have 0.24 states per eV and atom at the Fermi level.", "The resistivity times λ is 12.8 × 10⁻¹⁶ Ω m² in the ab plane and 30.0 along c, with a harmonic mean of 15.8."]}, "run_times": {"this_property": ["r²SCAN single point with band energies, 2 runs (8 atoms, 294 k-points): 14 s (bands at 60 k-points) and 27 s (bands at 140 k-points) on 4 vCPUs (AMD EPYC).", "r²SCAN single point with band energies (8 atoms, 294 k-points, bands at 320 k-points): 10 s on 16 vCPUs (AMD EPYC).", "BoltzTraP2, band interpolation and Boltzmann transport, 2 runs (8 atoms, 4 bands): 16 s (140 irreducible k-points) and 21 s (60 irreducible k-points) on 4 vCPUs (Intel Xeon).", "Together these used 7.9 vCPU-minutes."]}}